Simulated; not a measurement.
{"formula": "Y6NS5", "space_group": "C2/m", "property": "orbital make-up of the electronic states", "method": {"name": "r²SCAN, with Löwdin's projections of the states", "program": "our DFT code", "known_error": "In our tests on 61 crystals, our DFT code and VASP agreed within 0.05 eV on a centre and 1 point on a share nine times in ten, but another choice of orbitals often changes a share by 10 to 60% of itself, and typically moves a centre by 0.1 eV, or by 0.3 for an early metal's d and 0.7 for a metal's p."}, "notes": ["Our DFT code projects the states on free atoms' orbitals, made orthogonal by Löwdin's method, and our own script averages over energy, so counts and shares are approximate.", "A shell's centre is the mean energy of the middle 80% of its filled states, over all its element's atoms, and its marks are the means around their 10% and 90% points. Its count includes its share of the bonds, so a formally empty shell has one too.", "What a shell has below the lowest energy that is counted, as in the 2s bands of N, O and F, is left out, so its count can be short.", "Energies are from the Fermi level, and states are counted down to −12 eV. A shell may have gaps between its marks, so its centre is a mean and needn't be a level. Weight in a distant band can pull a mark far out, and the centre too.", "Densities of states are of both spins, and are converged to about 5%, except beside narrow peaks and in dips. Those at the Fermi level are averaged over about 0.1 eV, so beside a steep edge they take in its tail.", "The rest of the states lies in shells that aren't named, such as most elements' outer s, or in no orbital, as between the atoms. Most metals' empty p shells aren't projected on, so their neighbours' counts and shares take in part of that weight.", "The d shell of Y is wide enough to take in part of the neighbours' states, so its weight in the filled states and at the Fermi level can be too high."], "values": {"filled_shells": {"Y 4d": {"electrons_per_atom": 1.9, "centre_eV": -3.59, "lower_mark_eV": -6.4, "upper_mark_eV": -0.3}, "N 2p": {"electrons_per_atom": 4.1, "centre_eV": -4.08, "lower_mark_eV": -4.7, "upper_mark_eV": -3.9}, "S 3p": {"electrons_per_atom": 4.6, "centre_eV": -5.43, "lower_mark_eV": -6.6, "upper_mark_eV": -4.3}}, "states_at_the_fermi_level_per_eV_per_atom": 0.35, "mean_states_per_eV_per_atom_in_ranges_from_the_fermi_level": {"−1.5 to 0 eV": 0.25, "−0.3 to 0 eV": 0.33, "0 to 0.3 eV": 0.36, "0 to 1.5 eV": 0.49}, "shares_at_the_fermi_level_percent": {"Y 4d": 84, "S 3p": 8, "N 2p": 1, "the rest": 7}, "states_at_the_fermi_level_per_eV_per_atom_of_its_element": {"Y 4d": 0.59, "N 2p": 0.054, "S 3p": 0.064}}, "structure": {"cell": {"a": 6.651, "b": 11.506, "c": 6.678, "beta": 109.37}, "sites": [["Y", "4i", 0.2315, 0, 0.7714], ["Y", "8j", 0.2287, 0.1536, 0.2256], ["N", "2a", 0, 0, 0], ["S", "2d", 0, 0.5, 0.5], ["S", "4g", 0, 0.3337, 0], ["S", "4h", 0, 0.1717, 0.5]], "relaxed_in": "r²SCAN", "starting_structure": "a calculated one from the Alexandria database"}, "ground_state": {"method": "r²SCAN", "program": "our DFT code", "energy_above_hull_meV_per_atom": 30, "magnetic_order": "none"}, "notes_on_the_results": {"notes": ["Within 1.5 eV of the Fermi level the density of states, per eV and atom and averaged over about 0.1 eV, is highest (0.67) at the upper end of that range. Within 1.5 eV of the Fermi level it is lowest (0.11) at the lower end of that range."]}, "run_times": {"this_property": ["Our DFT code, r²SCAN single point with density of states (12 atoms, 294 k-points, 1,584-point k-mesh for the density of states): 48 s on 16 vCPUs (AMD EPYC)."]}}